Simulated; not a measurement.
{"material": "amorphous SiO₂/largely crystalline HfO₂ with an oxide layer of 75% Al and 25% Ac", "family": "dipole layers between amorphous silica and largely crystalline hafnia", "design": {"dopant": "Ac", "codopant": "Al", "share": 75}, "added_cations_1e14_per_cm2": {"Ac": 1.81, "Al": 5.44}, "method": "Learned potentials made this structure. NEP89 quenched the two films, and PET-MAD relaxed them, and then, with every mass set to 25 u, melted the middle of the stack at 5000 K, held it at 3200 K for 4.5 ps, cooled it to 1400 K in 9 ps and then to 100 K, and relaxed it. r²SCAN at 500 eV (PAW, Γ point, dipole correction) then relaxed it for up to 12 steps, towards 0.12 eV/Å. Atoms tagged 0 stayed where the potentials put them, and those tagged 2 moved as one body. The undoped stacks' and crystalline oxides' values were calculated beforehand in the DFT code, with the same PAW files. A threshold shift is the vacuum step of a blank, which is the same stack with a layer of HfO₂, less this stack's.", "check_against_measurements": "This method missed its check: for six elements, differences between mean shifts were 0.32 V off, where 0.25 was allowed and predicting no change gives 0.44. That supports a large change's direction, and not its size. The other quantities are unchecked. No measured shift was compared for Ac. Measured with Al alone, in other stacks: +40 mV for each 10¹⁴/cm² (Suarez-Segovia et al., IEEE Electron Device Letters), and +0.12 V for 0.56 nm of its oxide (Zheng et al., IEEE Transactions on Electron Devices, 2022).", "limits": "There is no silicon channel, gate metal or fixed charge, and the layer was put at the interface by hand. The potentials have no explicit long-range electrostatics. PET-MAD's energies favour large dipoles more than r²SCAN's do, so it probably exaggerates differences between layers. The slab's free faces can set its gap. The melt's height is fixed by an assumed volume for each oxide, which the added thickness mostly repeats.", "note": "This is one small glass. Its step scatters from glass to glass by 0.6 to 1.2 V, depending on the layer, so only the mean of many is a prediction. A state's shares are as the DFT code divides it among the atoms, and another division would give other shares.", "zero_of_the_shifts": "The blank only adds HfO₂ to HfO₂, which should shift nothing, yet its vacuum step lies 0.26 ± 0.05 V from that of the stack with no layer, for an unknown cause. So the zero of these shifts is unsure by about that much, and those from the blank were mostly more negative than the measured ones. This layer's mean shift is negative from the blank and positive from the stack with no layer, so the calculation doesn't show which way it moves a threshold.", "threshold_shift_of_all_cells_V": {"mean": -0.082, "standard_error": 0.082, "cells": 128, "mean_from_the_stack_with_no_layer": 0.183}, "r2SCAN": {"vacuum_step_hafnia_less_silica_eV": -1.278, "slab_gap_eV": 3.98, "highest_filled_state_shares": {"O": 0.93, "Si": 0.0, "Hf": 0.03, "Al": 0.02, "Ac": 0.01}, "lowest_empty_state_shares": {"O": 0.4, "Si": 0.0, "Hf": 0.6, "Al": 0.0, "Ac": 0.0}, "threshold_shift_V": -0.117, "largest_force_left_eV_per_angstrom": 0.111, "dopants": {"Ac": {"effective_coordination_number": 6.59, "oxygen_bond_angstrom": 2.601, "share_of_its_oxygens_on_Si": 0.08, "share_of_its_oxygens_on_Hf": 0.85}, "Al": {"effective_coordination_number": 4.32, "oxygen_bond_angstrom": 1.815, "share_of_its_oxygens_on_Si": 0.32, "share_of_its_oxygens_on_Hf": 0.58}}, "Si_O_Si_bridges": 44, "oxygens_on_one_Si": 9, "O_O_bonds": 0}, "structure_from_the_learned_potentials": {"cell_angstrom": [10.5, 10.5, 29.0], "elements": "O O Si O Si O O O O O Si Si O O O O O O O Si O O Si O O O O O Si O O O O Si O Si O Si O O Si O O O Si O O O Si O Si Si Si Si Si O O O O O O O O O Si Si Si Si O Si O Si O O O Hf O O O O O O O Hf Hf O O O O O Hf Hf O O O O O O Hf Hf O O Hf O Hf O O Hf Hf O Hf Hf O O Hf O Hf O O Hf O O O O O O Hf O Hf O O Hf O O O Hf O Hf Hf O O Hf Hf O O O Al Al Al O O O O O O Al O Al O Al Ac Ac O O", "tags": "11101100100001111100010011001010101110101001101101000000001100000111111121221212111222211121221111211111122112211222122221212222112211121122211211111111111111111111", "positions_angstrom": [[2.031, 3.526, 12.07], [10.215, 4.71, 9.599], [2.095, 0.546, 9.624], [2.556, 7.418, 8.793], [1.787, 3.092, 13.641], [9.766, 10.396, 12.548], [2.048, 0.667, 7.966], [3.734, 3.728, 6.032], [1.743, 9.494, 9.926], [0.396, 8.59, 7.748], [4.088, 7.032, 8.442], [5.14, 9.681, 6.913], [4.251, 5.845, 7.355], [5.115, 0.001, 11.986], [6.726, 2.252, 16.916], [9.521, 8.533, 14.8], [0.124, 7.393, 9.953], [0.752, 5.73, 11.784], [7.866, 5.01, 7.643], [4.957, 4.532, 6.716], [5.914, 10.472, 8.115], [8.264, 10.487, 9.337], [1.022, 4.642, 8.606], [4.654, 8.32, 7.652], [6.36, 1.496, 10.302], [6.388, 8.925, 10.28], [7.579, 8.41, 7.944], [7.849, 2.363, 8.382], [10.262, 1.218, 11.748], [9.134, 9.117, 5.871], [0.276, 2.093, 13.105], [1.551, 3.405, 7.694], [7.191, 4.218, 10.03], [1.189, 8.236, 9.096], [7.224, 9.045, 12.81], [10.143, 6.012, 10.616], [4.865, 7.948, 12.11], [7.139, 3.821, 8.462], [3.45, 5.757, 11.837], [9.204, 5.132, 5.5], [2.134, 4.96, 11.351], [6.347, 9.361, 5.838], [3.873, 10.435, 6.24], [2.215, 4.845, 9.716], [5.958, 9.125, 11.843], [7.524, 7.031, 5.757], [6.1, 5.7, 11.871], [0.963, 1.239, 10.615], [2.306, 0.413, 6.382], [3.594, 1.022, 10.074], [7.704, 5.474, 6.094], [7.001, 9.549, 8.938], [0.225, 5.644, 5.888], [2.143, 3.384, 6.152], [7.676, 8.526, 6.318], [5.615, 3.677, 7.933], [6.231, 4.824, 5.688], [2.024, 1.841, 5.649], [4.872, 6.619, 9.773], [8.986, 1.884, 10.944], [0.423, 7.21, 5.432], [0.58, 5.734, 7.481], [1.295, 9.807, 5.716], [1.266, 4.502, 5.323], [0.193, 8.676, 6.156], [4.799, 6.515, 11.387], [7.482, 5.054, 11.362], [7.902, 1.498, 9.784], [8.625, 6.184, 11.106], [7.738, 4.239, 14.166], [4.731, 2.62, 11.894], [4.918, 1.286, 11.014], [9.126, 6.88, 21.842], [5.716, 0.514, 18.271], [7.377, 9.633, 23.616], [5.629, 8.344, 23.236], [7.587, 8.276, 19.541], [2.131, 4.361, 21.652], [0.356, 6.55, 16.183], [3.881, 1.95, 23.675], [0.069, 1.094, 16.017], [7.489, 0.326, 20.061], [8.38, 2.749, 14.711], [9.133, 3.102, 23.24], [0.378, 0.517, 22.142], [5.635, 4.352, 21.656], [0.382, 1.951, 23.669], [1.782, 3.031, 17.526], [0.336, 0.356, 19.807], [0.462, 3.023, 19.716], [9.127, 8.345, 23.235], [9.165, 9.55, 19.512], [3.874, 9.635, 23.61], [7.378, 7.193, 23.663], [3.849, 10.216, 20.007], [8.417, 0.008, 17.808], [2.341, 8.002, 18.272], [7.357, 5.503, 20.041], [7.378, 5.762, 22.136], [0.439, 1.654, 18.001], [3.022, 6.896, 15.993], [0.277, 8.255, 19.886], [5.751, 9.56, 19.514], [7.964, 7.711, 16.623], [2.009, 9.554, 19.498], [3.876, 7.195, 23.662], [3.878, 4.39, 23.608], [4.593, 3.034, 13.774], [2.085, 5.047, 15.934], [0.374, 9.636, 23.607], [3.877, 5.764, 22.136], [7.232, 6.746, 18.314], [5.793, 5.392, 17.978], [7.383, 1.948, 23.677], [3.879, 0.517, 22.148], [0.38, 4.391, 23.604], [3.913, 6.428, 17.839], [5.632, 9.603, 21.658], [2.129, 6.883, 21.838], [5.633, 3.099, 23.243], [2.131, 1.631, 21.854], [10.171, 8.812, 17.505], [5.628, 6.877, 21.846], [9.108, 2.505, 18.161], [2.126, 9.607, 21.652], [9.131, 4.356, 21.653], [2.132, 3.102, 23.238], [5.632, 1.628, 21.861], [2.151, 4.078, 19.467], [5.32, 7.903, 18.339], [9.129, 1.631, 21.856], [7.38, 0.514, 22.149], [0.358, 5.509, 20.02], [9.085, 5.708, 18.166], [3.956, 3.01, 19.348], [2.128, 8.347, 23.232], [1.908, 5.547, 18.053], [5.605, 4.188, 19.614], [0.378, 5.766, 22.131], [7.383, 4.389, 23.611], [9.123, 9.606, 21.656], [9.103, 4.065, 19.515], [0.366, 6.83, 18.444], [0.379, 7.195, 23.658], [3.791, 4.544, 16.826], [2.055, 0.196, 17.78], [7.094, 1.571, 15.384], [7.421, 1.509, 18.393], [8.621, 9.621, 13.627], [2.97, 4.322, 14.23], [3.849, 5.59, 19.881], [0.72, 3.668, 14.843], [6.156, 4.141, 14.399], [2.783, 1.909, 14.191], [5.446, 1.552, 14.762], [9.197, 6.866, 15.557], [8.045, 4.147, 12.572], [10.105, 2.253, 14.808], [8.003, 0.032, 15.106], [8.708, 9.413, 16.425], [4.152, 1.953, 17.082], [1.517, 8.967, 15.963], [7.174, 2.974, 19.541], [8.476, 5.485, 14.837]]}, "structure_after_r2SCAN": {"cell_angstrom": [10.5, 10.5, 29.0], "elements": "O O Si O Si O O O O O Si Si O O O O O O O Si O O Si O O O O O Si O O O O Si O Si O Si O O Si O O O Si O O O Si O Si Si Si Si Si O O O O O O O O O Si Si Si Si O Si O Si O O O Hf O O O O O O O Hf Hf O O O O O Hf Hf O O O O O O Hf Hf O O Hf O Hf O O Hf Hf O Hf Hf O O Hf O Hf O O Hf O O O O O O Hf O Hf O O Hf O O O Hf O Hf Hf O O Hf Hf O O O Al Al Al O O O O O O Al O Al O Al Ac Ac O O", "tags": "11101100100001111100010011001010101110101001101101000000001100000111111121221212111222211121221111211111122112211222122221212222112211121122211211111111111111111111", "positions_angstrom": [[1.928, 3.472, 11.926], [10.227, 4.7, 9.61], [2.077, 0.54, 9.61], [2.556, 7.418, 8.793], [1.686, 3.074, 13.515], [9.648, 10.362, 12.384], [2.048, 0.667, 7.966], [3.734, 3.728, 6.032], [1.754, 9.487, 9.931], [0.396, 8.59, 7.748], [4.088, 7.032, 8.442], [5.14, 9.681, 6.913], [4.251, 5.845, 7.355], [5.062, 0.025, 11.959], [6.562, 2.23, 16.806], [9.444, 8.534, 14.667], [0.118, 7.398, 9.946], [0.791, 5.762, 11.767], [7.866, 5.01, 7.643], [4.957, 4.532, 6.716], [5.914, 10.472, 8.115], [8.25, 10.488, 9.359], [1.022, 4.642, 8.606], [4.654, 8.32, 7.652], [6.324, 1.506, 10.284], [6.334, 8.926, 10.252], [7.579, 8.41, 7.944], [7.849, 2.363, 8.382], [10.195, 1.198, 11.652], [9.134, 9.117, 5.871], [0.214, 2.033, 13.013], [1.551, 3.405, 7.694], [7.151, 4.256, 10.012], [1.189, 8.236, 9.096], [7.129, 8.994, 12.761], [10.16, 6.014, 10.614], [4.751, 7.972, 12.065], [7.139, 3.821, 8.462], [3.483, 5.69, 11.802], [9.204, 5.132, 5.5], [2.141, 4.943, 11.312], [6.347, 9.361, 5.838], [3.873, 10.435, 6.24], [2.23, 4.877, 9.679], [5.87, 9.13, 11.801], [7.524, 7.031, 5.757], [6.136, 5.796, 11.866], [0.894, 1.22, 10.531], [2.306, 0.413, 6.382], [3.553, 1.049, 10.074], [7.704, 5.474, 6.094], [7.001, 9.549, 8.938], [0.225, 5.644, 5.888], [2.143, 3.384, 6.152], [7.676, 8.526, 6.318], [5.615, 3.677, 7.933], [6.231, 4.824, 5.688], [2.024, 1.841, 5.649], [4.882, 6.611, 9.759], [8.942, 1.941, 10.903], [0.423, 7.21, 5.432], [0.58, 5.734, 7.481], [1.295, 9.807, 5.716], [1.266, 4.502, 5.323], [0.193, 8.676, 6.156], [4.792, 6.52, 11.367], [7.474, 5.083, 11.338], [7.862, 1.502, 9.774], [8.648, 6.183, 11.112], [7.655, 4.23, 14.088], [4.697, 2.677, 11.844], [4.879, 1.32, 11.0], [8.969, 6.805, 21.629], [5.62, 0.325, 17.982], [7.22, 9.557, 23.402], [5.472, 8.268, 23.023], [7.435, 8.21, 19.317], [1.974, 4.285, 21.439], [0.244, 6.521, 16.027], [3.724, 1.875, 23.461], [-0.09, 1.035, 15.851], [7.331, 0.256, 19.846], [8.26, 2.736, 14.628], [8.976, 3.026, 23.027], [0.221, 0.441, 21.928], [5.478, 4.276, 21.442], [0.225, 1.875, 23.456], [1.616, 2.927, 17.378], [0.187, 0.279, 19.616], [0.299, 2.934, 19.55], [8.97, 8.269, 23.021], [9.027, 9.46, 19.315], [3.717, 9.559, 23.397], [7.221, 7.117, 23.449], [3.699, 10.159, 19.778], [8.374, 0.023, 17.64], [2.193, 7.906, 18.096], [7.194, 5.442, 19.821], [7.221, 5.686, 21.922], [0.245, 1.566, 17.832], [2.906, 6.812, 15.824], [0.14, 8.175, 19.728], [5.599, 9.46, 19.302], [7.817, 7.713, 16.433], [1.858, 9.478, 19.291], [3.719, 7.119, 23.448], [3.722, 4.314, 23.394], [4.499, 3.11, 13.712], [1.926, 4.981, 15.787], [0.217, 9.56, 23.393], [3.72, 5.688, 21.922], [7.085, 6.685, 18.092], [5.658, 5.316, 17.764], [7.226, 1.873, 23.464], [3.722, 0.441, 21.935], [0.223, 4.316, 23.39], [3.783, 6.319, 17.658], [5.475, 9.527, 21.444], [1.972, 6.807, 21.625], [5.476, 3.023, 23.029], [1.974, 1.555, 21.64], [10.014, 8.731, 17.369], [5.471, 6.801, 21.632], [8.962, 2.513, 17.935], [1.969, 9.531, 21.439], [8.974, 4.28, 21.439], [1.974, 3.027, 23.025], [5.475, 1.552, 21.647], [1.999, 3.97, 19.268], [5.155, 7.812, 18.146], [8.972, 1.555, 21.643], [7.223, 0.438, 21.936], [0.195, 5.421, 19.817], [8.94, 5.674, 17.956], [3.818, 2.924, 19.162], [1.97, 8.271, 23.018], [1.765, 5.459, 17.88], [5.477, 4.096, 19.394], [0.221, 5.69, 21.917], [7.226, 4.313, 23.397], [8.966, 9.53, 21.442], [8.964, 4.018, 19.306], [0.236, 6.771, 18.275], [0.222, 7.12, 23.444], [3.634, 4.418, 16.626], [1.899, 0.096, 17.568], [6.966, 1.563, 15.278], [7.28, 1.438, 18.234], [8.533, 9.618, 13.513], [2.801, 4.36, 14.041], [3.711, 5.498, 19.679], [0.587, 3.636, 14.701], [6.074, 4.201, 14.314], [2.716, 1.937, 14.095], [5.342, 1.577, 14.608], [9.085, 6.876, 15.429], [7.99, 4.106, 12.504], [9.978, 2.23, 14.685], [7.886, 0.032, 14.966], [8.617, 9.408, 16.268], [3.949, 1.792, 16.92], [1.455, 8.828, 15.769], [7.048, 2.889, 19.398], [8.417, 5.474, 14.719]]}, "run_times": ["melt and quench of 2 cells with the learned potential PET-MAD, 64 runs (164 atoms): 2,962 to 7,570 s each on 4 vCPUs (AMD EPYC).", "r²SCAN relaxation, 128 runs (164 atoms): 256 to 1,338 s each on 16 vCPUs (AMD EPYC, Intel Xeon).", "HSE06 single point, 4 runs (164 atoms): 573 to 1,251 s each on 16 vCPUs (AMD EPYC, Intel Xeon)."]}